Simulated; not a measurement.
{"formula": "ThHfN2Te", "space_group": "P2_1/m", "property": "orbital make-up of the electronic states", "method": {"name": "r²SCAN, with Löwdin's projections of the states", "program": "our DFT code", "known_error": "In our tests on 61 crystals, our DFT code and VASP agreed within 0.05 eV on a centre and 1 point on a share nine times in ten, but another choice of orbitals often changes a share by 10 to 60% of itself, and typically moves a centre by 0.1 eV, or by 0.3 for an early metal's d and 0.7 for a metal's p."}, "notes": ["Our DFT code projects the states on free atoms' orbitals, made orthogonal by Löwdin's method, and our own script averages over energy, so counts and shares are approximate.", "A shell's centre is the mean energy of the middle 80% of its filled states, over all its element's atoms, and its marks are the means around their 10% and 90% points. Its count includes its share of the bonds, so a formally empty shell has one too.", "What a shell has below the lowest energy that is counted, as in the 2s bands of N, O and F, is left out, so its count can be short.", "Energies are from the valence-band top, and states are counted down to −12 eV, or −17 for Te 5s. A shell may have gaps between its marks, so its centre is a mean and needn't be a level. Weight in a distant band can pull a mark far out, and the centre too.", "The shares of the highest filled and the lowest empty state are means over any states that are degenerate with them. Those within 0.3 eV can differ, since a flatter band nearby can outweigh that state.", "In reality the 5f states of Th are much changed by spin–orbit coupling and by correlation, which are left out, so their figures are only a rough guide.", "The rest of the states lies in shells that aren't named, such as most elements' outer s, or in no orbital, as between the atoms. Most metals' empty p shells aren't projected on, so their neighbours' counts and shares take in part of that weight.", "The d shell of Th is wide enough to take in part of the neighbours' states, so its weight in the filled states can be too high.", "The f shell of Th is empty in the free atom, so its count is mixed in from other states, and its weight in the filled states depends much on the projection.", "r²SCAN puts the empty f levels of Th too low, so their share of the lowest empty states can be too high.", "The remaining notes are on the crystal's structure and ground state.", "The gap in r²SCAN is typically 20 to 30% too narrow, by our tests."], "values": {"filled_shells": {"Th 6d": {"electrons_per_atom": 1.9, "centre_eV": -3.32, "lower_mark_eV": -6.8, "upper_mark_eV": -1.6}, "Th 5f": {"electrons_per_atom": 0.6, "centre_eV": -2.19, "lower_mark_eV": -4.1, "upper_mark_eV": -0.9}, "Hf 5d": {"electrons_per_atom": 2.1, "centre_eV": -3.45, "lower_mark_eV": -5.7, "upper_mark_eV": -1.9}, "N 2p": {"electrons_per_atom": 4.0, "centre_eV": -3.03, "lower_mark_eV": -4.6, "upper_mark_eV": -1.3}, "Te 5s": {"electrons_per_atom": 1.7, "centre_eV": -10.45, "lower_mark_eV": -10.7, "upper_mark_eV": -9.7}, "Te 5p": {"electrons_per_atom": 4.6, "centre_eV": -1.95, "lower_mark_eV": -3.6, "upper_mark_eV": -0.7}}, "shares_within_0.3_eV_of_the_valence_band_top_percent": {"Te 5p": 74, "N 2p": 12, "Th 5f": 7, "Th 6d": 4, "Hf 5d": 1, "the rest": 3}, "shares_within_0.3_eV_of_the_conduction_band_bottom_percent": {"Th 6d": 35, "Hf 5d": 22, "Th 5f": 20, "N 2p": 7, "Te 5p": 1, "the rest": 15}, "shares_of_the_highest_filled_state_percent": {"Te 5p": 77, "N 2p": 11, "Th 5f": 7, "Th 6d": 1, "Hf 5d": 1, "the rest": 3}, "shares_of_the_lowest_empty_state_percent": {"Th 6d": 43, "Hf 5d": 19, "Th 5f": 14, "N 2p": 8, "Te 5p": 1, "the rest": 16}}, "structure": {"cell": {"a": 7.173, "b": 4.159, "c": 7.776, "beta": 113.16}, "sites": [["Th", "2e", 0.1731, 0.25, 0.4361], ["Hf", "2e", 0.1249, 0.25, 0.9285], ["N", "2e", 0.9708, 0.25, 0.1031], ["N", "2e", 0.9891, 0.25, 0.6321], ["Te", "2e", 0.5174, 0.25, 0.2401]], "relaxed_in": "r²SCAN", "starting_structure": "a calculated one from the Alexandria database"}, "ground_state": {"method": "r²SCAN", "program": "our DFT code", "energy_above_hull_meV_per_atom": 14, "magnetic_order": "none"}, "notes_on_the_results": {"notes": ["These states are calculated without spin–orbit coupling, which would split Hf 5d, Te 5p, Th 5f and Th 6d."]}, "run_times": {"this_property": ["Our DFT code, r²SCAN single point with density of states (10 atoms, 96 k-points, 936-point k-mesh for the density of states): 20 s on 16 vCPUs (AMD EPYC)."]}}